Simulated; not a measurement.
{"formula": "K3Y2BiO6", "space_group": "C2/m", "property": "electric field gradients and quadrupole couplings", "method": {"name": "r²SCAN", "program": "dft", "known_error": "In our tests on 74 crystals, 83 quadrupole couplings of various elements lay typically 10% from the measured ones, and within 25% four times in five, though small ones can be far off."}, "notes": ["The gradients are for atoms at rest. Vzz is the tensor's principal value of largest size. A coupling is the size of eQVzz/h, for the isotope's tabulated quadrupole moment Q (Stone, IAEA, INDC(NDS)-0833, 2021, and for Bi arXiv:2503.19488). A site's number counts its element's sites in the structure's order. The gradients are calculated with harder PAW data than usual, which can change the gradients at elements other than Bi by about a tenth.", "Spin–orbit coupling is left out, which can move the gradients at and beside Bi. In our tests it moved some heavy elements' by next to nothing, and Bi's in Bi₂Se₃ by over half.", "The remaining notes are on the crystal's structure and ground state.", "With spin–orbit coupling a gap in r²SCAN is usually too narrow, so it needn't be nearer the real one than the gap without."], "values": {"sites": {"K1": {"Vzz_1e21_V_per_m2": -3.66, "asymmetry": 0.07, "isotope": "39K", "quadrupole_coupling_size_MHz": 5.34, "highest_NQR_line_MHz": 2.67}, "K2": {"Vzz_1e21_V_per_m2": -3.56, "asymmetry": 0.01, "isotope": "39K", "quadrupole_coupling_size_MHz": 5.19, "highest_NQR_line_MHz": 2.6}, "Y": {"Vzz_1e21_V_per_m2": 7.25, "asymmetry": 0.0}, "Bi": {"Vzz_1e21_V_per_m2": 3.88, "asymmetry": 0.03, "Vzz_axis": "at 60° to its shortest bond (to O)", "isotope": "209Bi", "quadrupole_coupling_size_MHz": 39.6, "highest_NQR_line_MHz": 6.59}, "O1": {"Vzz_1e21_V_per_m2": 3.77, "asymmetry": 0.11, "isotope": "17O", "quadrupole_coupling_size_MHz": 2.34, "highest_NQR_line_MHz": 0.699}, "O2": {"Vzz_1e21_V_per_m2": 3.79, "asymmetry": 0.12, "isotope": "17O", "quadrupole_coupling_size_MHz": 2.35, "highest_NQR_line_MHz": 0.702}}}, "structure": {"cell": {"a": 6.061, "b": 10.497, "c": 6.522, "beta": 108.06}, "sites": [["K", "2a", 0, 0, 0], ["K", "4g", 0, 0.3356, 0], ["Y", "4h", 0, 0.1668, 0.5], ["Bi", "2d", 0, 0.5, 0.5], ["O", "4i", 0.2163, 0, 0.6912], ["O", "8j", 0.2376, 0.3262, 0.6915]], "relaxed_in": "r²SCAN", "starting_structure": "a calculated one from the Alexandria database"}, "ground_state": {"method": "r²SCAN", "program": "dft", "energy_above_hull_meV_per_atom": 25, "magnetic_order": "none"}, "notes_on_the_results": {"notes": ["By Löwdin's projections, Bi's p orbital along the axis of Vzz holds 0.61 electrons, and the two across it 0.57 each on average. These counts move charge from anions to cations, so they compare only between sites with like neighbours, and to about 0.03 electron. In our tests an imbalance of under 0.2 electron followed the gradient poorly.", "The remaining notes are on the crystal's structure and ground state.", "Without spin–orbit coupling, a wide gap in r²SCAN of an oxide of Bi is typically within about 10% of the measured edge of absorption."]}, "run_times": {"this_property": ["r²SCAN single point with electric field gradients (12 atoms, 192 k-points, 800 eV cutoff): 81 s on 4 vCPUs (Intel Xeon).", "r²SCAN single point (12 atoms, 192 k-points): 40 s on 4 vCPUs (Intel Xeon).", "Together these used 8.1 vCPU-minutes."]}}